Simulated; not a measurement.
{"formula": "YFeCuGe2", "space_group": "I-4m2", "property": "magnetocrystalline anisotropy and orbital moments", "method": {"name": "r²SCAN with spin–orbit coupling, in the projected form, by second variation, summed by tetrahedra", "program": "dft", "known_error": "On 20 ferromagnetic metals in our tests, given their measured structures and orders, it had the measured easy direction for 16 and the anisotropy constant within a factor of two for 10, but another order can reverse its sign. r²SCAN has no unique form for spins that can tilt. On 60 random magnets with small cells, in the DFT code but with smearing, older PAW data and coarser k-meshes, the spin–orbit part in its multicollinear form, which we trust less, differed from the projected form's by a median of 21%, and had the other sign for 6. In the projected form, second variation came within 10% of self-consistent runs for 56 of the 58 of those that had both."}, "notes": ["In the calculated order, spins are opposed in all of the Fe–Fe pairs at 4.06 Å and in none at 5.75 Å. The real crystal's pattern can be another.", "The anisotropy is for 0 K, and includes the dipolar energy. We haven't tested the orbital moments against measurements.", "The remaining notes are on the crystal's structure and ground state.", "r²SCAN puts the magnetic metals Cr, Fe and Co too low in energy beside many of their compounds, so one that has been made can seem unstable, most of all where that element is among its competing phases.", "r²SCAN can give a metal moments that are too large, or that the real one lacks, and can choose the wrong order."], "caution": "The crystal's structure or ground state is in some doubt; see the notes after the results.", "values": {"anisotropy_constant_MJ_per_m3": 0.099, "anisotropy_energy_meV_per_magnetic_atom": 0.052, "easy_axis": "c", "hard_axis": "[1 −1 0]", "direction_is_clear_of_the_k_point_error": true, "orbital_moments_μB": {"spins along c": {"Fe": 0.068}, "spins along [110]": {"Fe": 0.064}}}, "structure": {"cell": {"a": 4.063, "c": 10.172}, "sites": [["Y", "2a", 0, 0, 0], ["Fe", "2c", 0, 0.5, 0.25], ["Cu", "2d", 0, 0.5, 0.75], ["Ge", "4e", 0, 0, 0.3763]], "relaxed_in": "r²SCAN", "starting_structure": "a calculated one from the Open Quantum Materials Database"}, "ground_state": {"method": "r²SCAN", "program": "dft", "energy_above_hull_meV_per_atom": 32, "magnetic_order": "antiferromagnetic"}, "notes_on_the_results": {"notes": ["Spin–orbit coupling is added to the collinear state by second variation. In r²SCAN the spin moments within atomic spheres are Fe ±2.47 μB.", "The easiest direction is c. Spins along [110] cost 0.052 meV per magnetic atom more, and along [1 −1 0], the hardest, 0.210. The barrier between the first two is K = 0.099 MJ/m³, to within about 0.016 from the k-points and how they are summed. The order has less symmetry than the crystal, and this is for the domain whose spins are reversed by the shortest step along [1 −1 1] and kept by that along [111].", "In meV per magnetic atom, the energy along [110] less that along c is made of +0.041 from spin–orbit coupling in second variation with smearing, +0.005 from removing the smearing and +0.006 from the dipolar fields between the atoms (without a sample's shape). Half the change in each element's spin–orbit energy is Y +0.003, Fe +0.071, Cu −0.048, Ge +0.018. That splits what two elements cause together equally between them, and would add up to the first part if second order were exact.", "Orbital moments are means over a site's atoms, projected on orthogonalised (Löwdin) atomic orbitals, in second variation, and positive where parallel to the atom's spin.", "The dipolar part is summed over the spin density of the run without spin–orbit coupling. It leaves out each atom's field on itself, taking an atom to be all the points that lie nearest to it. With touching spheres as the atoms, it would be +0.005 meV per magnetic atom, in place of +0.006.", "In its projected form, r²SCAN sees the spin density only along the direction that is being tested, so a tilt of the spins away from that direction has no exchange field.", "The finest k-mesh has 2,400 points. The directions' energies are summed on it by tetrahedra, which have no smearing but converge more slowly with the k-mesh. The density, the spin and orbital moments and the elements' shares have a Gaussian smearing of 0.1 eV. The PAW data and the cutoff, of 561 eV, are the defaults of the DFT code.", "The remaining notes are on the crystal's structure and ground state.", "In its magnetic order, a distortion strains the crystal by up to 0.3%, which is averaged out in the structure that is given."]}, "run_times": {"this_property": ["r²SCAN single point (10 atoms, 300 k-points, spin-polarised): 59 s on 4 vCPUs (Intel Xeon).", "NumPy and SciPy, dipolar sum over the spin density: 7 s on 4 vCPUs (Intel Xeon).", "r²SCAN single point with force-theorem magnetic anisotropy, continued from the converged state (10 atoms, 300 k-points, 2,400-point k-mesh for the non-self-consistent bands, spin-polarised): 10 min on 4 vCPUs (Intel Xeon).", "Together these used 44 vCPU-minutes."]}}